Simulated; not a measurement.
{"formula": "Ta3SBr7", "space_group": "Cm", "property": "point defect", "of": {"defect": "Cl on Br's site", "site": ["Br", "4b", 0.1819, 0.2534, 0.2686]}, "method": {"name": "r²SCAN+rVV10 supercell at one k-point, searched from several starting structures in PBEsol, corrected for its size, and set against HSE06's band edges", "program": "VASP 6.6.1, with our DFT code for the band edges and the permittivity, and pydefect 0.10.1 for the correction"}, "notes": ["Br₂ and Cl₂ are taken as no richer than at 1000 K and 1 bar, and all else is at 0 K.", "An electron that might trap itself beside it wasn't sought. Only the nearest neighbours are listed, so longer bonds may be left out."], "caution": "The crystal's structure or ground state is in some doubt; see the notes after the results.", "values": {"host_band_gap_eV": 1.58, "stable_charges": [0], "transition_levels": [], "formation_energy_with_fermi_level_at_valence_band_top_eV": {"0": 0.01}, "formation_energy_with_fermi_level_in_mid_gap_eV": 0.01, "growth_for_these_energies": {"favours_the_defect": "most", "chemical_potentials_from_elements_at_0_K_eV": {"Cl": -1.83, "Br": -1.08}, "in_equilibrium_with": ["solid Ta₃SCl₇ (structure by analogy)"]}}, "structure": {"cell": {"a": 12.271, "b": 7.081, "c": 8.775, "beta": 133.88}, "sites": [["Ta", "2a", 0, 0, 0], ["Ta", "4b", 0.2015, 0.2007, 0.0014], ["S", "2a", -0.0016, 0, 0.7253], ["Br", "2a", 0.4367, 0, 0.2709], ["Br", "2a", 0.5209, 0, 0.7766], ["Br", "2a", 0.91, 0, 0.2203], ["Br", "4b", 0.1819, 0.2534, 0.2686], ["Br", "4b", 0.2736, 0.2463, 0.7758]], "relaxed_in": "r²SCAN+rVV10", "starting_structure": "a calculated one from the Materials Project"}, "ground_state": {"method": "r²SCAN+rVV10", "program": "our DFT code", "energy_above_hull_meV_per_atom": 0, "magnetic_order": "none"}, "notes_on_the_results": {"notes": ["Charges from +2 to −2 were calculated, in a supercell of 55 atoms whose images lie 11.3 Å apart. There, at one mean-value k-point, away from Γ, VASP relaxed 17 defect structures with PBEsol, and then, with r²SCAN+rVV10, the best at each charge that the defect held. A relaxation stops, often at its first step in the second functional, once it is predicted to gain under 4 meV more in the first or 8 meV in the second, and that gain is counted. One that runs out of steps may have up to 50 meV left. The size correction (after Kumagai and Oba) uses a static permittivity of 4.7 to 8.7 by axis. Of three sites it is on the one that is lowest at a charge of 0, by 0.00 and 0.11 eV in PBEsol. Its other charges were started only there, and on another site its levels may differ. Of the five sites that Br has, only three were calculated.", "Aligned by the mean electrostatic potential, HSE06's valence-band top lies 0.31 eV below r²SCAN+rVV10's, and its conduction-band bottom 0.28 eV above r²SCAN+rVV10's, whose gap is 0.99 eV with the supercell's settings. These values leave out spin–orbit coupling, which hardly changes the ground state's gap. Unless it is said below, a deep level stays put while those edges move, so its depth changes by that edge's shift.", "The defect is neutral at every Fermi level, with no level in the gap.", "At a charge of 0, it has 2 Ta at 2.41 Å, where Br had 2 Ta at 2.54 Å.", "The remaining notes are on the crystal's structure and ground state.", "At its size, the gap in r²SCAN+rVV10 is typically 20 to 40% too narrow, by our tests, and can be under half the real one."], "on_the_method": {"known_error": "This sort of defect wasn't checked systematically, but donors' levels deeper than 0.1 eV were 0.4 eV from measured ones on average, and anion vacancies' 0.6 eV; formation energies were 0.5 eV off for Schottky and Frenkel pairs, nearly all in halides, and a like calculation of neutral oxygen vacancies was 0.8 eV off."}}, "run_times": {"this_property": ["Our DFT code, r²SCAN single point, 2 runs (11 atoms): 7 s (32 k-points) and 19 s (162 k-points) on 4 vCPUs (AMD EPYC).", "Our DFT code, r²SCAN single point with band energies (11 atoms, 32 k-points, bands at 77 k-points): 11 s on 16 vCPUs (AMD EPYC).", "Our DFT code, r²SCAN single point with band energies, 2 runs (11 atoms, 32 k-points): 10 s (bands at 15 k-points) and 14 s (bands at 31 k-points) on 4 vCPUs (AMD EPYC).", "Our DFT code, HSE06 single point with band energies (11 atoms, 4×4×4 k-mesh, bands at 3 k-points): 2.9 min on 16 vCPUs (Intel Xeon).", "Our DFT code, r²SCAN single point with band energies (11 atoms, 4×4×4 k-mesh, bands at 4 k-points): 16 s on 4 vCPUs (Intel Xeon).", "Our DFT code, r²SCAN DFPT Γ-point phonons, permittivity and Born charges with their ground state (11 atoms, 100 k-points, further k-points of its own for the field's response): 1.9 min on 16 vCPUs (Intel Xeon).", "pydefect, finite-size charge corrections, 12 runs: 2 to 4 s each on 4 vCPUs, summing to 31 s.", "Its runs, timed or not, include those on the perfect crystal, and any on an element, but not those behind its hull of competing phases."]}}